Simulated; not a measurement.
{"formula": "Ag2HgSnTe2Se2", "space_group": "C2", "property": "second-order optical susceptibility", "method": {"name": "r²SCAN perturbation theory to third order, for the electrons at low frequency with the ions held, on the structure from r²SCAN+rVV10", "program": "The DFT code, with our own scripts for the figures over directions", "known_error": "The error of these figures isn't known, since our tests against measurement counted no such run."}, "notes": ["The response has local fields but no excitons, and keeps r²SCAN's own gap, which is about 0.1 eV on its k-mesh, though a mesh can miss the band edges.", "Where a cation has a lone pair, as Pb, Bi and Sn can, r²SCAN can greatly overstate the polar distortion, as it did in PbTiO₃ and Sn₂P₂S₆.", "The remaining notes are on the crystal's structure and ground state.", "r²SCAN+rVV10 puts Cu's and Ag's filled d levels too high, so such a compound's gap is typically 0.6 to 1.1 eV too narrow, and can close.", "With spin–orbit coupling a gap in r²SCAN+rVV10 is usually too narrow, so it needn't be nearer the real one than the gap without."], "caution": "Some of these results are doubtful; see the notes after them.", "values": {"powder_d_pm_per_V": null, "largest_d_with_pump_and_harmonic_polarised_alike_pm_per_V": null}, "structure": {"cell": {"a": 13.912, "b": 6.209, "c": 6.188, "beta": 115.49}, "sites": [["Ag", "4c", 0.248, 0, 0.2865], ["Hg", "2a", 0, 0.5561, 0], ["Sn", "2b", 0, 0.0571, 0.5], ["Te", "4c", 0.1367, 0.7865, 0.861], ["Se", "4c", 0.1193, 0.2726, 0.3583]], "relaxed_in": "r²SCAN+rVV10", "starting_structure": "a calculated one from the Open Quantum Materials Database"}, "ground_state": {"method": "r²SCAN+rVV10", "program": "dft", "energy_above_hull_meV_per_atom": 39, "magnetic_order": "none"}, "notes_on_the_results": {"notes": ["This run failed a check, so its figures are only in these notes, as calculated, and aren't given as values. In r²SCAN+rVV10 the gap is only 0.12 eV, under our limit of 0.3 eV, below which a response of third order may be far off. In r²SCAN+rVV10 the least direct gap is only 0.12 eV, under our limit of 0.7 eV, below which a response of third order depends strongly on the gap, and may not be converged.", "d = χ⁽²⁾/2 in pm/V, with x along a, y along b and z normal to both: d₂₂ = +3179, d₂₃ = +2564, d₁₆ = −341, d₁₄ = +111, and symmetry gives the rest.", "Kurtz and Perry's root mean square over orientations, as for a powder, is 2325 pm/V. With the pump and its harmonic polarised alike, d reaches 3869 pm/V, at θ = 49° from z and φ = 88° from x.", "The electrons' refractive index at low frequency is 3.630 for light polarised at θ = 67° from z and φ = 180° from x; 3.687 along b; 3.847 at θ = 23° from z and φ = 0° from x (x lies along a, and z is normal to a and b). Miller's ratio, the powder's d over the cube of the mean susceptibility of 12.9, is 1.094 pm/V. The run bounds its own numerical error at 1.78 pm/V in an entry of d.", "Spin–orbit coupling, which this response leaves out, closes the crystal's calculated gap, and if it closes the real one these values don't hold.", "The remaining notes are on the crystal's structure and ground state.", "The crystal's relaxation moved far from the starting structure."]}, "run_times": {"this_property": ["r²SCAN DFPT Raman tensors and χ⁽²⁾ with their ground state (8 atoms, 4×4×4 k-mesh, 8×8×8 k-mesh for the density and further k-points of its own for the field's response): 56 min on 16 vCPUs (AMD EPYC)."]}}